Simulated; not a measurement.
{"formula": "Sc3AgIn2", "space_group": "P4/mmm", "property": "altermagnetism and spin splitting", "method": {"name": "r²SCAN", "program": "dft", "known_error": "Its classing of a given order agreed with a second analysis for all 137 antiferromagnets in our tests, so it is as sure as the calculated order and structure."}, "notes": ["The remaining notes are on the crystal's structure and ground state.", "r²SCAN can give a metal moments that are too large, or that the real one lacks, and can choose the wrong order."], "values": {"is_altermagnet": false, "largest_spin_moment_within_a_sphere_μB": 0.36}, "structure": {"cell": {"a": 3.353, "c": 11.514}, "sites": [["Sc", "1a", 0, 0, 0], ["Sc", "2g", 0, 0, 0.3486], ["Ag", "1d", 0.5, 0.5, 0.5], ["In", "2h", 0.5, 0.5, 0.1765]], "relaxed_in": "r²SCAN", "starting_structure": "a calculated one from the Alexandria database"}, "ground_state": {"method": "r²SCAN", "program": "dft", "energy_above_hull_meV_per_atom": 19, "magnetic_order": "antiferromagnetic"}, "notes_on_the_results": {"notes": ["In the calculated order, spins are parallel out to 10.60 Å, and opposed in all of the Sc1–Sc1 pairs at 11.51 Å and in all at 11.99 Å. That leaves out the Sc atoms with smaller moments. An element's sites are numbered as they come in the structure. The real crystal's pattern can be another.", "It isn't an altermagnet, since a translation takes one spin's atoms to the other's, which makes the two spins' bands the same at every k-point. None of the orders that were searched is one."]}}